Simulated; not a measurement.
{"formula": "NaFeO2", "space_group": "Pna2_1", "property": "band gap and magnetic moments under pressure", "method": {"name": "r²SCAN+U (U = 2.5 eV on Fe), from cells of slightly less and more volume with the shape and atoms relaxed, at 0 K", "program": "dft", "known_error": "In our tests of r²SCAN on nine mostly stiff crystals without moments, the gap's dE/d ln V was on average 1.0 eV from the measured one and its dE/dP 7 meV per GPa, though a soft crystal's error per GPa can be many times that, and those tests say nothing of a magnet's slopes."}, "notes": ["The remaining notes are on the crystal's structure and ground state.", "In our tests on oxides, the gap in r²SCAN with a U missed measured ones by 0.5 eV on average, and was about as often too wide as too narrow.", "r²SCAN+U can choose the wrong magnetic order, or give one to a crystal that really has none."], "caution": "Some of these results are doubtful; see the notes after them.", "structure": {"cell": {"a": 5.693, "b": 7.106, "c": 5.373}, "sites": [["Na", "4a", 0.0765, 0.1223, 0], ["Fe", "4a", 0.0691, 0.6268, 0.0135], ["O", "4a", 0.0452, 0.5897, 0.3575], ["O", "4a", 0.1129, 0.1611, 0.4316]], "relaxed_in": "r²SCAN+U (U = 2.5 eV on Fe)", "starting_structure": "a measured one from the Crystallography Open Database"}, "values": {"gap_slope_with_pressure_meV_per_GPa": 5.2, "gap_slope_with_log_volume_eV": -0.39, "least_direct_gap_slope_with_log_volume_eV": -0.39, "log_moment_slope_with_log_volume": 0.07, "hydrostatic_bulk_modulus_GPa": 75.7}, "ground_state": {"method": "r²SCAN+U", "program": "dft", "energy_above_hull_meV_per_atom": 0, "band_gap_eV": 3.57, "magnetic_order": "antiferromagnetic"}, "notes_on_the_results": {"notes": ["With 2% less and more volume (steps of 0.02 in ln V), and the shape and atoms relaxed, in the same magnetic order, the pressure changes by +1.58 and −1.45 GPa, which is a bulk modulus of 75.7 GPa. Each 1% of volume changes a by 0.38%, b by 0.16% and c by 0.45%.", "The r²SCAN+U gap changes by +6 meV when squeezed and by −9 meV when stretched, so dE/d ln V is −0.39 eV and dE/dP is 5.2 meV per GPa.", "The gap stays direct, so the least direct gap has nearly the same slope.", "The integral of the spin density's size, which is 1.07 μB per atom, changes by −0.14% when squeezed and by +0.14% when stretched, so d ln m/d ln V is 0.07.", "A slope of under 1 eV in the volume is within the method's error, so even its sign is unsure."]}, "run_times": {"this_property": ["r²SCAN+U relaxation in a fixed cell, 8 runs (16 atoms, 200 k-points, spin-polarised): from 33 s to 79 s (both of those: 4 steps) on 16 vCPUs, summing to 7.4 min.", "r²SCAN+U single point with band energies, 3 runs (16 atoms, 200 k-points, bands at 54 k-points, spin-polarised): 15 to 51 s each on 16 vCPUs, summing to 97 s.", "Together these used 2.4 vCPU-hours."]}}